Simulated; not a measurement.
{"formula": "Cs2Au3Tl", "space_group": "Pmma", "property": "optical response and colour of a metal", "method": {"name": "r²SCAN", "program": "dft", "known_error": "In our tests on 21 metals, its reflectance near 633 nm missed the measured one by 4 percentage points in the median, but by 19 to 28 in copper, TiN and AuAl₂, and in an earlier test by 38 in VN."}, "notes": ["The spectrum is that of independent particles, without local fields or spin–orbit coupling. The free electrons' damping isn't calculated, but taken as 0.1 eV. The transitions between bands are smeared by 0.1 eV, and their lifetimes, which would smooth peaks and dips, are left out.", "A reflectance is a flat surface's at normal incidence, and the colour is that of its mirror reflection in daylight. They and ε are means over polarisations. The film is free-standing and has that mean ε, and the sunlight is AM1.5G. The sphere is far smaller than the wavelength, and a value for a range is a mean over photon energy.", "r²SCAN puts the filled d bands of Au too high, so any transitions from them begin too low, in a true metal by some tenths of an eV."], "caution": "Some of these results are doubtful; see the notes after them.", "structure": {"cell": {"a": 5.907, "b": 6.972, "c": 9.245}, "sites": [["Cs", "2e", 0.25, 0, 0.3709], ["Cs", "2f", 0.25, 0.5, 0.1338], ["Au", "2a", 0, 0, 0], ["Au", "4k", 0.25, 0.2063, 0.7888], ["Tl", "2f", 0.25, 0.5, 0.5804]], "relaxed_in": "r²SCAN", "starting_structure": "a calculated one, made by putting other elements into a structure from the Materials Project or the Crystallography Open Database and relaxing it with the learned potential PET-OMat"}, "values": {"unscreened_plasma_energy_of_free_electrons_eV": null, "polarisation_of_plasmon_and_onset": "none, as they are those of the mean ε", "lowest_plasmon_eV": null, "interband_onset_eV": null, "reflectance_percent": {"450 nm": 46, "550 nm": 47, "633 nm": 47, "650 nm": 47}, "permittivity_at_633_nm": {"ε1": 2.3, "ε2": 18}, "interband_ε2": {"0.5 eV": 18, "0.75 eV": 16, "1 eV": 16, "1.25 eV": 15, "1.5 eV": 17, "2 eV": 17, "3 eV": 7.2, "5 eV": 3.6}, "colour_CIELAB": {"L*": 74, "a*": 0, "b*": 1, "C*": 1}, "sunlight_absorbed_by_an_opaque_piece_percent": 52, "daylight_through_a_10_nm_film_percent": 30, "width_of_hyperbolic_range_eV": 0.0, "absorption_of_a_small_sphere_in_water_um2_per_um3": {"400 to 700 nm": 22, "700 to 1350 nm": 6.3}, "mean_interband_ε2_from_800_to_2500_nm": 16}, "ground_state": {"method": "r²SCAN", "program": "dft", "energy_above_hull_meV_per_atom": 0, "magnetic_order": "none"}, "notes_on_the_results": {"notes": ["In this method it is a semimetal, whose few free carriers depend on how the Fermi level is smeared. Their plasma energy comes out about 1.3 eV (1.7 along a, 0.8 along b and 1.0 along c), which is too rough to count as a value, and the plasmon gets none either.", "Up to 8 eV, the mean ε₂ of the transitions between bands has a local peak of 20 at 1.7 eV. It is already over 1 at 0.3 eV, the lowest energy that is looked at, so no onset is given.", "At 633 nm, by axis, ε is 1.6 + 7.4i along a, 3.5 + 23i along b and 1.8 + 22i along c. Depending on the polarisation, it reflects 33% along a, 54% along b and 54% along c, a contrast of 21 points.", "The absorption of a small sphere of it in water has no strong, clear peak between 0.5 and 5 eV, but rises to 75 μm² per μm³ by 5 eV. The sphere's plasmon needs ε₁ near −3.5 and a small ε₂.", "From 2.04 eV to 4.35 eV, ε₁ is negative for one polarisation and positive for another, and that is the widest of several such stretches. But to count as hyperbolic it has to be larger in size than ε₂ in both, and no such range is 0.05 eV wide. Within that stretch it comes nearest at 2.80 eV, where ε is 4.1 + 6.7i along a, −6.0 + 9.3i along b and −3.9 + 8.4i along c."]}, "run_times": {"this_property": ["r²SCAN single point with independent-particle optics (12 atoms, 160 k-points, 80-point k-mesh for the optics, 191 bands, k·p interpolation between the k-points): 3.2 min on 4 vCPUs (AMD EPYC)."]}}